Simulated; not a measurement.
{"formula": "LaAu2Ge", "space_group": "P6_3/mmc", "property": "Bader charges", "method": {"name": "r²SCAN, with Bader's analysis of the density", "program": "our DFT code", "known_error": "In our tests on over 100 crystals, our DFT code's and VASP's mean charges of an element differed by 0.01 e in the median, and by about 0.3 e at most, in perchlorates, where our DFT code's match a calculation with all the electrons."}, "notes": ["A Bader charge is not an oxidation state: in a salt it's usually smaller, and in an alloy it also counts how the atoms share the space.", "Our own script averages the atoms' charges, and gives any maximum of the density on a bond between two like atoms of a non-metal or metalloid to those atoms.", "Electrons between the atoms, as in an electride, count as an atom's unless the density has a maximum there.", "The values leave out spin–orbit coupling."], "values": {"mean_charges_e": {"La": 1.72, "Au": -0.83, "Ge": -0.06}, "mean_basin_volumes_Å3": {"La": 21.2, "Au": 24.1, "Ge": 21.1}}, "structure": {"cell": {"a": 4.606, "c": 9.852}, "sites": [["La", "2c", "1/3", "2/3", 0.25], ["Au", "4f", "1/3", "2/3", 0.5884], ["Ge", "2a", 0, 0, 0]], "relaxed_in": "r²SCAN", "starting_structure": "a calculated one from the Alexandria database"}, "ground_state": {"method": "r²SCAN", "program": "our DFT code", "energy_above_hull_meV_per_atom": 126, "magnetic_order": "none"}, "run_times": {"this_property": ["Our DFT code, r²SCAN single point with Bader charges (8 atoms, 605 k-points): 53 s on 4 vCPUs (Intel Xeon)."]}}